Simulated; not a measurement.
{"formula": "RbC2N2I3", "space_group": "Pmmn", "property": "relaxed structure and formation energy", "method": {"name": "r²SCAN+rVV10", "program": "dft"}, "notes": ["A learned potential took the relaxation's first steps, and DFT finished it. No distortion of lower symmetry was looked for, except any that an order of spins or orbitals brings, so the crystal may be unstable against one.", "The values with spin–orbit coupling rest on a further run, with no atom moved. All the others leave it out.", "The hull is built from a list of measured and predicted phases of these elements, in the same method. Most of those were relaxed by a learned potential and then loosely by DFT, which in a few left the potential's cell as it was.", "A label such as I1 counts that element's sites, in the structure's order.", "Our list of phases has no other structure of this formula, so none was compared.", "The gap in r²SCAN+rVV10 is typically 20 to 30% too narrow, by our tests.", "With spin–orbit coupling a gap in r²SCAN+rVV10 is usually too narrow, so it needn't be nearer the real one than the gap without."], "values": {"formation_energy_eV_per_atom": -0.012, "energy_above_hull_meV_per_atom": 452, "cohesive_energy_eV_per_atom": 3.79, "band_gap_eV": 3.32, "gap_is_direct": false, "least_direct_gap_eV": 3.63, "density_g_per_cm3": 3.72, "volume_Å3_per_atom": 28.9, "magnetic_order": "none", "formation_energy_with_spin_orbit_eV_per_atom": -0.005, "band_gap_with_spin_orbit_eV": 3.18, "least_direct_gap_with_spin_orbit_eV": 3.45, "dimensions_of_bonding": 3, "is_polar": false, "nearest_neighbours_Å": {"C–N": 1.16, "C–I": 2.05, "Rb–N": 2.96, "I–I": 3.24}, "neighbours": {"Rb": "4 N (2 at 2.96 and 2 at 3.13 Å) and 2 I at 3.72 Å [2 more I at 4.27 Å]", "C": "1 N at 1.16 Å and 1 I at 2.05 Å (N–C–I 178°)", "N": "1 C at 1.16 Å and 2 Rb at 2.96 and 3.13 Å", "I1": "2 I at 3.24 Å (126° apart) and 2 Rb at 3.72 Å", "I2": "1 C at 2.05 Å and 1 I at 3.24 Å (C–I–I 175°)"}, "shortest_distances_of_other_pairs_Å": {"Rb–C": 3.74}, "lowest_mixture_of_other_formulas": [{"formula": "RbI3", "space_group": "Pnma", "share_of_atoms": 0.5, "formation_energy_eV_per_atom": -0.905, "structure_is_from": "the Materials Project"}, {"formula": "N2", "space_group": "P4_2/mnm", "share_of_atoms": 0.25, "formation_energy_eV_per_atom": -0.047, "structure_is_from": "the Materials Project"}, {"formula": "C", "share_of_atoms": 0.25}], "energy_above_that_mixture_meV_per_atom": 452}, "structure": {"origin_choice": 2, "cell": {"a": 6.667, "b": 16.043, "c": 4.323}, "sites": [["Rb", "2a", 0.25, 0.25, 0.1505], ["C", "4e", 0.25, 0.0483, 0.7152], ["N", "4e", 0.25, 0.1163, 0.6229], ["I", "2b", 0.25, 0.75, 0.2322], ["I", "4e", 0.25, 0.57, 0.8946]], "relaxed_in": "r²SCAN+rVV10", "before_relaxation": {"source": "a calculated one from the Materials Project", "space_group": "Pmmn", "origin_choice": 2, "cell": {"a": 7.362, "b": 16.095, "c": 4.612}, "sites": [["Rb", "2a", 0.25, 0.25, 0.152], ["C", "4e", 0.25, 0.0506, 0.716], ["N", "4e", 0.25, 0.1193, 0.6313], ["I", "2b", 0.25, 0.75, 0.1737], ["I", "4e", 0.25, 0.5696, 0.8769]]}}, "notes_on_the_results": {"notes": ["The formation energy is relative to bcc Rb, graphite, N₂ molecules and solid I₂.", "No moments survive from a start with parallel spins.", "The band gap is indirect, from Γ to the zone-boundary point k = (0, 0, 0.5). The least direct gap lies at Γ. Here k is in the reciprocal axes of the conventional cell."], "on_the_method": {"known_error": "On compounds with a large volume per atom in our tests, it missed measured formation enthalpies by 0.06 eV per atom and volumes by 1.7% on average. Its competing phases and elements may have used any of our builds. Put on one zero, their energies agreed within 0.13 meV per atom in nine of ten, but about one magnetic run in fifty ended in another state."}}, "run_times": {"relaxation_and_ground_state": ["r²SCAN+rVV10 single point, 2 runs (16 atoms): 14 s (18 k-points) and 25 s (24 k-points, spin-polarised) on 4 vCPUs (AMD EPYC).", "r²SCAN+rVV10 relaxation, 2 runs (16 atoms): 11 s (84 k-points, 2 steps) and 15 s (24 k-points, 11 steps) on 16 vCPUs (AMD EPYC).", "r²SCAN+rVV10 single point with band energies, 2 runs (16 atoms, 24 k-points): 8 s (bands at 21 k-points) and 13 s (bands at 45 k-points) on 16 vCPUs (AMD EPYC).", "r²SCAN+rVV10 single point with band energies (16 atoms, 24 k-points, bands at 7 k-points): 10 s on 4 vCPUs (AMD EPYC).", "r²SCAN+rVV10+SOC single point with band energies, 2 runs (16 atoms, 18 k-points): 14 s (bands at 12 k-points) and 21 s (with a search for the band edges over many further k-points) on 16 vCPUs (AMD EPYC).", "Together these used 25 vCPU-minutes."]}}